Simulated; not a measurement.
{"formula": "CsCuBr3", "space_group": "C222_1", "property": "magnetic ground state among collinear orders", "method": {"name": "r²SCAN+U+rVV10 (U = 3 eV on Cu)", "program": "dft", "known_error": "It can choose the wrong order, or give one to a crystal that really has none, and on three antiferromagnets of divalent Cu in our tests, r²SCAN with a U made the strongest coupling 1.3 to 1.9 times the measured one. Its competing phases and elements may have used any of our builds. Put on one zero, their energies agreed within 0.13 meV per atom in nine of ten, but about one magnetic run in fifty ended in another state."}, "notes": ["The moments are spins alone, and a site's is that within a sphere whose radius is about 0.4 of its atom's shortest bond.", "A label such as Br2 counts that element's sites, in the structure's order.", "In our tests on five chlorides and bromides, the gap in r²SCAN with a U was up to 1.5 eV too narrow."], "caution": "Some of these results are doubtful; see the notes after them.", "structure": {"cell": {"a": 7.557, "b": 12.694, "c": 12.491}, "sites": [["Cs", "4a", -0.0196, 0, 0], ["Cs", "4b", 0, 0.3238, 0.25], ["Cu", "8c", -0.0087, 0.3438, 0.8762], ["Br", "4a", 0.4888, 0, 0], ["Br", "4b", 0, 0.8092, 0.25], ["Br", "8c", 0.2446, 0.4251, 0.7262], ["Br", "8c", 0.2924, 0.2389, 0.4876]], "relaxed_in": "r²SCAN+U+rVV10 (U = 3 eV on Cu)", "starting_structure": "a measured one from the Crystallography Open Database"}, "values": {"magnetic_order": "antiferromagnetic", "kind_of_order_is_decided_in_this_method": true, "net_moment_μB_per_formula_unit": 0.0, "site_moments_μB": {"Cu": [0.4, -0.4], "Br2": [0.16, -0.16], "Br3": [0.06, -0.06], "Br4": [0.07, -0.07]}, "list_of_orders": [{"order": "the ground state's order (spins opposed in none of the Cu–Cu pairs at 3.18 Å, all at 4.99 Å and none at 5.43 Å)", "energy_meV_per_magnetic_atom": -64}, {"order": "spins opposed in all of the Cu–Cu pairs at 3.18 Å, all at 4.99 Å and none at 5.43 Å", "energy_meV_per_magnetic_atom": -60}, {"order": "spins opposed in none of the Cu–Cu pairs at 3.18 Å, all at 4.99 Å and all at 5.43 Å", "energy_meV_per_magnetic_atom": -55}, {"order": "spins opposed in all of the Cu–Cu pairs at 3.18 Å, all at 4.99 Å and all at 5.43 Å", "energy_meV_per_magnetic_atom": -54}, {"order": "no moments", "energy_meV_per_magnetic_atom": 0}]}, "ground_state": {"method": "r²SCAN+U+rVV10", "program": "dft", "energy_above_hull_meV_per_atom": 0}, "notes_on_the_results": {"notes": ["By their coarse meshes of k-points, the list's energies can be several meV off.", "The crystal's relaxation moved far from the starting structure.", "Spins are parallel out to 3.16 Å, and opposed in all of the Cu–Cu pairs at 5.03 Å and in none at 5.43 Å. The spins form (010) layers 2.4 to 4.0 Å apart, two up and two down. The pairs that Br bridges at over 140° are Cu–Br–Cu at 5.03 Å (179°), all opposed; and Cu–Br–Cu at 5.43 Å (178°), all parallel.", "This is the lowest state found from 12 collinear starts. The list's distances and energies, per Cu, are from rougher runs with fewer k-points, on the structure relaxed from parallel spins. With the two compared states relaxed and with the full k-points, this state lies 69 meV per Cu below the state without moments. The list leaves out further states, from −2.0 up.", "The electrons with a U may settle in several states, and this is the lowest that a search found in this cell. A run that starts from free atoms' orbitals, with high parallel spins, ends instead in a metal. That lies 9 meV per atom above the lowest state that a search of the orbitals finds, with both on a starting guess that a learned potential had relaxed and DFT hadn't."]}}